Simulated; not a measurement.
{"series": "Ions by the loss of I from GeI3X, in the gas", "what_changes": "the ligand X", "about": "These values are gathered from the members' own records, and the series may have further members that aren't given here. A pair of members is compared in the methods that have both. The methods disagree on it if two put it in opposite orders, each by more than any stated margin, and it's otherwise too close to tell if one is within that margin. Signs are counted likewise. A percentage is null where the mean size is within the margin. Agreement between methods doesn't show that they're right.", "quantities": [{"quantity": "the threshold at 0 K of dissociative attachment, with the electron on what is lost, in eV", "methods_and_checks": ["A threshold is the least energy that an electron has to bring for the parts at rest, with no barrier or resonance calculated, and a negative one means that the step gives out energy. Single points in PySCF, in a triple-zeta basis with diffuse functions (quadruple zeta for CCSD(T)), on ωB97X-D3(BJ) structures, with a shared spin–orbit shift and, unless the value is vertical, zero-point energy. A member may never have been made. Each ion has the lowest form that any start reached. Other isomers weren't searched for, and may lie lower. Thresholds of attachment aren't checked against measurements."], "members": [{"member": "e⁻ + GeHI3 → GeHI2 + I⁻ (X = H)", "ωB97M-V": -0.49, "PBE0-D3(BJ)": -0.44, "r²SCAN-D4": -0.57, "B2GP-PLYP-D3(BJ)": -0.35, "CCSD(T)": -0.44}, {"member": "e⁻ + GeMeI3 → GeMeI2 + I⁻ (X = Me)", "ωB97M-V": -0.41, "PBE0-D3(BJ)": -0.36, "r²SCAN-D4": -0.49, "B2GP-PLYP-D3(BJ)": -0.26, "CCSD(T)": -0.36}, {"member": "e⁻ + GeFI3 → GeFI2 + I⁻ (X = F)", "ωB97M-V": -0.62, "PBE0-D3(BJ)": -0.57, "r²SCAN-D4": -0.69, "B2GP-PLYP-D3(BJ)": -0.47, "CCSD(T)": -0.54}, {"member": "e⁻ + GeClI3 → GeClI2 + I⁻ (X = Cl)", "ωB97M-V": -0.67, "PBE0-D3(BJ)": -0.62, "r²SCAN-D4": -0.76, "B2GP-PLYP-D3(BJ)": -0.52, "CCSD(T)": -0.6}, {"member": "e⁻ + GeBrI3 → GeBrI2 + I⁻ (X = Br)", "ωB97M-V": -0.69, "PBE0-D3(BJ)": -0.65, "r²SCAN-D4": -0.79, "B2GP-PLYP-D3(BJ)": -0.55, "CCSD(T)": -0.63}, {"member": "e⁻ + GeI4 → GeI3 + I⁻ (X = I)", "ωB97M-V": -0.72, "PBE0-D3(BJ)": -0.69, "r²SCAN-D4": -0.84, "B2GP-PLYP-D3(BJ)": -0.58, "CCSD(T)": -0.68}], "agreement": {"margin": 0.05, "all methods": {"on_each_member's_sign": {"agree": 6, "disagree": 0}, "on_each_pair's_order": {"agree": 11, "disagree": 0, "too_close_to_tell": 4}}, "PBE0-D3(BJ) against ωB97M-V": {"on_each_member's_sign": {"agree": 6, "disagree": 0}, "on_each_pair's_order": {"agree": 11, "disagree": 0, "too_close_to_tell": 4}, "mean_difference": 0.045, "mean_absolute_difference_as_percent_of_the_mean_size": 7.5, "mean_absolute_difference_in_changes_between_members_as_percent_of_their_mean_size": 5.9}, "r²SCAN-D4 against ωB97M-V": {"on_each_member's_sign": {"agree": 6, "disagree": 0}, "on_each_pair's_order": {"agree": 11, "disagree": 0, "too_close_to_tell": 4}, "mean_difference": -0.09, "mean_absolute_difference_as_percent_of_the_mean_size": 15.0, "mean_absolute_difference_in_changes_between_members_as_percent_of_their_mean_size": 14.5}, "B2GP-PLYP-D3(BJ) against ωB97M-V": {"on_each_member's_sign": {"agree": 6, "disagree": 0}, "on_each_pair's_order": {"agree": 11, "disagree": 0, "too_close_to_tell": 4}, "mean_difference": 0.145, "mean_absolute_difference_as_percent_of_the_mean_size": 24.2, "mean_absolute_difference_in_changes_between_members_as_percent_of_their_mean_size": 4.1}, "CCSD(T) against ωB97M-V": {"on_each_member's_sign": {"agree": 6, "disagree": 0}, "on_each_pair's_order": {"agree": 11, "disagree": 0, "too_close_to_tell": 4}, "mean_difference": 0.0583, "mean_absolute_difference_as_percent_of_the_mean_size": 9.7, "mean_absolute_difference_in_changes_between_members_as_percent_of_their_mean_size": 12.3}}}, {"quantity": "the threshold at 0 K of dissociative ionisation, in eV", "methods_and_checks": ["A threshold is the least energy that an electron has to bring for the parts at rest, with no barrier or resonance calculated, and a negative one means that the step gives out energy. Single points in PySCF, in a triple-zeta basis with diffuse functions (quadruple zeta for CCSD(T)), on ωB97X-D3(BJ) structures, with a shared spin–orbit shift and, unless the value is vertical, zero-point energy. A member may never have been made. Each ion has the lowest form that any start reached. Other isomers weren't searched for, and may lie lower. The check that follows covers only the members that are marked as within it. On 16 measured thresholds of dissociative ionisation (of halomethanes, three hydrides and three carbonyls), ωB97M-V is off by a mean of 0.25 eV (2.1%), which passes the limit of 3% that was set beforehand, as do its trends."], "members": [{"member": "e⁻ + GeHI3 → GeHI2⁺ + I + 2 e⁻ (X = H)", "ωB97M-V": 10.06, "PBE0-D3(BJ)": 10.15, "r²SCAN-D4": 10.11, "B2GP-PLYP-D3(BJ)": 10.08, "CCSD(T)": 10.05}, {"member": "e⁻ + GeMeI3 → GeMeI2⁺ + I + 2 e⁻ (X = Me)", "ωB97M-V": 9.75, "PBE0-D3(BJ)": 9.82, "r²SCAN-D4": 9.78, "B2GP-PLYP-D3(BJ)": 9.78, "CCSD(T)": 9.76}, {"member": "e⁻ + GeFI3 → GeFI2⁺ + I + 2 e⁻ (X = F)", "ωB97M-V": 10.41, "PBE0-D3(BJ)": 10.51, "r²SCAN-D4": 10.48, "B2GP-PLYP-D3(BJ)": 10.45, "CCSD(T)": 10.4}, {"member": "e⁻ + GeClI3 → GeClI2⁺ + I + 2 e⁻ (X = Cl)", "ωB97M-V": 10.14, "PBE0-D3(BJ)": 10.23, "r²SCAN-D4": 10.17, "B2GP-PLYP-D3(BJ)": 10.18, "CCSD(T)": 10.12}, {"member": "e⁻ + GeBrI3 → GeBrI2⁺ + I + 2 e⁻ (X = Br)", "ωB97M-V": 10.02, "PBE0-D3(BJ)": 10.1, "r²SCAN-D4": 10.04, "B2GP-PLYP-D3(BJ)": 10.05, "CCSD(T)": 10.0}, {"member": "e⁻ + GeI4 → GeI3⁺ + I + 2 e⁻ (X = I)", "ωB97M-V": 9.85, "PBE0-D3(BJ)": 9.91, "r²SCAN-D4": 9.83, "B2GP-PLYP-D3(BJ)": 9.85, "CCSD(T)": 9.8}], "agreement": {"margin": 0.05, "all methods": {"on_each_member's_sign": {"agree": 6, "disagree": 0}, "on_each_pair's_order": {"agree": 13, "disagree": 0, "too_close_to_tell": 2}}, "PBE0-D3(BJ) against ωB97M-V": {"on_each_member's_sign": {"agree": 6, "disagree": 0}, "on_each_pair's_order": {"agree": 14, "disagree": 0, "too_close_to_tell": 1}, "mean_difference": 0.0817, "mean_absolute_difference_as_percent_of_the_mean_size": 0.8, "mean_absolute_difference_in_changes_between_members_as_percent_of_their_mean_size": 6.4}, "r²SCAN-D4 against ωB97M-V": {"on_each_member's_sign": {"agree": 6, "disagree": 0}, "on_each_pair's_order": {"agree": 13, "disagree": 0, "too_close_to_tell": 2}, "mean_difference": 0.03, "mean_absolute_difference_as_percent_of_the_mean_size": 0.4, "mean_absolute_difference_in_changes_between_members_as_percent_of_their_mean_size": 12.8}, "B2GP-PLYP-D3(BJ) against ωB97M-V": {"on_each_member's_sign": {"agree": 6, "disagree": 0}, "on_each_pair's_order": {"agree": 14, "disagree": 0, "too_close_to_tell": 1}, "mean_difference": 0.0267, "mean_absolute_difference_as_percent_of_the_mean_size": 0.3, "mean_absolute_difference_in_changes_between_members_as_percent_of_their_mean_size": 6.2}, "CCSD(T) against ωB97M-V": {"on_each_member's_sign": {"agree": 6, "disagree": 0}, "on_each_pair's_order": {"agree": 13, "disagree": 0, "too_close_to_tell": 2}, "mean_difference": -0.0167, "mean_absolute_difference_as_percent_of_the_mean_size": 0.2, "mean_absolute_difference_in_changes_between_members_as_percent_of_their_mean_size": 8.1}}}, {"quantity": "the threshold at 0 K of dissociative attachment, with the electron on what remains, in eV", "methods_and_checks": ["A threshold is the least energy that an electron has to bring for the parts at rest, with no barrier or resonance calculated, and a negative one means that the step gives out energy. Single points in PySCF, in a triple-zeta basis with diffuse functions (quadruple zeta for CCSD(T)), on ωB97X-D3(BJ) structures, with a shared spin–orbit shift and, unless the value is vertical, zero-point energy. A member may never have been made. Each ion has the lowest form that any start reached. Other isomers weren't searched for, and may lie lower. Thresholds of attachment aren't checked against measurements."], "members": [{"member": "e⁻ + GeHI3 → GeHI2⁻ + I (X = H)", "ωB97M-V": -0.84, "PBE0-D3(BJ)": -0.61, "r²SCAN-D4": -0.67, "B2GP-PLYP-D3(BJ)": -0.59, "CCSD(T)": -0.75}, {"member": "e⁻ + GeMeI3 → GeMeI2⁻ + I (X = Me)", "ωB97M-V": -0.61, "PBE0-D3(BJ)": -0.36, "r²SCAN-D4": -0.43, "B2GP-PLYP-D3(BJ)": -0.36, "CCSD(T)": -0.52}, {"member": "e⁻ + GeFI3 → GeFI2⁻ + I (X = F)", "ωB97M-V": -1.52, "PBE0-D3(BJ)": -1.28, "r²SCAN-D4": -1.34, "B2GP-PLYP-D3(BJ)": -1.27, "CCSD(T)": -1.38}, {"member": "e⁻ + GeClI3 → GeClI2⁻ + I (X = Cl)", "ωB97M-V": -1.57, "PBE0-D3(BJ)": -1.35, "r²SCAN-D4": -1.42, "B2GP-PLYP-D3(BJ)": -1.33, "CCSD(T)": -1.45}, {"member": "e⁻ + GeBrI3 → GeBrI2⁻ + I (X = Br)", "ωB97M-V": -1.6, "PBE0-D3(BJ)": -1.37, "r²SCAN-D4": -1.45, "B2GP-PLYP-D3(BJ)": -1.35, "CCSD(T)": -1.49}, {"member": "e⁻ + GeI4 → GeI3⁻ + I (X = I)", "ωB97M-V": -1.61, "PBE0-D3(BJ)": -1.39, "r²SCAN-D4": -1.47, "B2GP-PLYP-D3(BJ)": -1.36, "CCSD(T)": -1.51}], "agreement": {"margin": 0.05, "all methods": {"on_each_member's_sign": {"agree": 6, "disagree": 0}, "on_each_pair's_order": {"agree": 11, "disagree": 0, "too_close_to_tell": 4}}, "PBE0-D3(BJ) against ωB97M-V": {"on_each_member's_sign": {"agree": 6, "disagree": 0}, "on_each_pair's_order": {"agree": 11, "disagree": 0, "too_close_to_tell": 4}, "mean_difference": 0.232, "mean_absolute_difference_as_percent_of_the_mean_size": 17.9, "mean_absolute_difference_in_changes_between_members_as_percent_of_their_mean_size": 2.9}, "r²SCAN-D4 against ωB97M-V": {"on_each_member's_sign": {"agree": 6, "disagree": 0}, "on_each_pair's_order": {"agree": 11, "disagree": 0, "too_close_to_tell": 4}, "mean_difference": 0.162, "mean_absolute_difference_as_percent_of_the_mean_size": 12.5, "mean_absolute_difference_in_changes_between_members_as_percent_of_their_mean_size": 4.2}, "B2GP-PLYP-D3(BJ) against ωB97M-V": {"on_each_member's_sign": {"agree": 6, "disagree": 0}, "on_each_pair's_order": {"agree": 11, "disagree": 0, "too_close_to_tell": 4}, "mean_difference": 0.248, "mean_absolute_difference_as_percent_of_the_mean_size": 19.2, "mean_absolute_difference_in_changes_between_members_as_percent_of_their_mean_size": 0.7}, "CCSD(T) against ωB97M-V": {"on_each_member's_sign": {"agree": 6, "disagree": 0}, "on_each_pair's_order": {"agree": 11, "disagree": 0, "too_close_to_tell": 4}, "mean_difference": 0.108, "mean_absolute_difference_as_percent_of_the_mean_size": 8.4, "mean_absolute_difference_in_changes_between_members_as_percent_of_their_mean_size": 4.8}}}]}